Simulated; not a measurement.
{"formula": "CaAu3Sb2", "space_group": "Immm", "property": "optical response and colour of a metal", "method": {"name": "r²SCAN", "program": "dft", "known_error": "In our tests on 21 metals, its reflectance near 633 nm missed the measured one by 4 percentage points in the median, but by 19 to 28 in copper, TiN and AuAl₂, and in an earlier test by 38 in VN."}, "notes": ["The spectrum is that of independent particles, without local fields or spin–orbit coupling. The free electrons' damping isn't calculated, but taken as 0.1 eV. The transitions between bands are smeared by 0.1 eV, and their lifetimes, which would smooth peaks and dips, are left out.", "A reflectance is a flat surface's at normal incidence, and the colour is that of its mirror reflection in daylight. They and ε are means over polarisations. The film is free-standing and has that mean ε, and the sunlight is AM1.5G. The sphere is far smaller than the wavelength, and a value for a range is a mean over photon energy.", "r²SCAN puts the filled d bands of Au too high, so any transitions from them begin too low, in a true metal by some tenths of an eV.", "The lowest plasmon is taken as the first energy at which ε₁ rises through zero with an ε₂ under 2, or under 5 if that zero is sharp. The strongest peak of energy loss can lie far higher. Over 8 eV ε₁ often grazes zero, so the plasmon can be many eV wide, and another zero could have counted. Its energy hasn't been tested against measurement."], "structure": {"cell": {"a": 5.051, "b": 7.429, "c": 14.718}, "sites": [["Ca", "4i", 0, 0, 0.1367], ["Au", "4g", 0, 0.3131, 0], ["Au", "8l", 0, 0.2173, 0.3095], ["Sb", "4h", 0, 0.3038, 0.5], ["Sb", "4j", 0.5, 0, 0.3182]], "relaxed_in": "r²SCAN", "starting_structure": "a calculated one from the Alexandria database"}, "values": {"unscreened_plasma_energy_of_free_electrons_eV": 3.37, "least_unscreened_plasma_energy_over_polarisations_eV": 2.65, "polarisation_of_plasmon_and_onset": "along a", "lowest_plasmon_eV": 11.77, "interband_onset_eV": null, "reflectance_percent": {"450 nm": 54, "550 nm": 64, "633 nm": 64, "650 nm": 64}, "permittivity_at_633_nm": {"ε1": -7.3, "ε2": 28}, "interband_ε2": {"0.5 eV": 41, "0.75 eV": 33, "1 eV": 33, "1.25 eV": 37, "1.5 eV": 40, "2 eV": 27, "3 eV": 12, "5 eV": 6.0}, "plasmonic_quality_−ε1/ε2_at_633_nm": 0.26, "colour_CIELAB": {"L*": 84, "a*": -2, "b*": 7, "C*": 8}, "sunlight_absorbed_by_an_opaque_piece_percent": 39, "daylight_through_a_10_nm_film_percent": 20, "width_of_hyperbolic_range_eV": 0.0, "absorption_of_a_small_sphere_in_water_um2_per_um3": {"400 to 700 nm": 16, "700 to 1350 nm": 3.6}, "mean_interband_ε2_from_800_to_2500_nm": 36}, "ground_state": {"method": "r²SCAN", "program": "dft", "energy_above_hull_meV_per_atom": 75, "magnetic_order": "none"}, "notes_on_the_results": {"notes": ["The free electrons' plasma energy is 3.37 eV (4.1 along a, 2.6 along b and 3.3 along c). The plasmon is given for light polarised along a, where the crystal conducts best. That polarisation's ε₁ first rises through zero at 1.14 eV, but with an ε₂ of 33 that is too damped to count as a plasmon. The lowest zero that is sharp, or has little loss, is the plasmon at 11.77 eV.", "For light polarised along a, the ε₂ of the transitions between bands is already over 1 at 0.3 eV, the lowest energy that is looked at, so no onset is given. A clear window, in which it stays under 1 just above the plasmon, is looked for only where the plasmon lies under 5 eV.", "At 633 nm, depending on the polarisation, it reflects 66% along a, 63% along b and 63% along c, a contrast of 3 points.", "The absorption of a small sphere of it in water has no strong, clear peak between 0.5 and 5 eV, but rises to 82 μm² per μm³ by 5 eV. The sphere's plasmon needs ε₁ near −3.5 and a small ε₂.", "From 0.52 eV to 1.14 eV, ε₁ is negative for one polarisation and positive for another, and that is the widest of several such stretches. But to count as hyperbolic it has to be larger in size than ε₂ in both, and no such range is 0.05 eV wide. Within that stretch it comes nearest at 0.74 eV, where ε is −22 + 44i along a, 9.2 + 31i along b and 18 + 34i along c."]}, "run_times": {"this_property": ["r²SCAN single point with independent-particle optics (12 atoms, 240 k-points, 120-point k-mesh for the optics, 186 bands, k·p interpolation between the k-points): 89 s on 4 vCPUs (AMD EPYC)."]}}